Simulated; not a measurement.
{"title": "H₂O breaking the Si–Si back bond of (*Si)₂(*SiH)Si(OH), with a second H₂O as the proton's relay, on Si(100)-(2×1), with one H on each dimer atom", "sort": "cleavage of a back bond", "process": "chemical etching, by neutral molecules or atoms in a vacuum, with no ions, light or solvent", "equation": "(*Si)₂(*SiH)Si(OH) + H₂O(g) + H₂O(g) → (*Si)(*SiH)Si(OH)₂ + *SiH + H₂O(g)", "notation": "A star marks an atom that is bound to the rest of the solid, a dot a dangling bond, and (g) one molecule or atom in the gas.", "surface": "Si(100)-(2×1), with one H on each dimer atom. On the reacting Si atom, OH took the place of H.", "molecules": ["H₂O, water"], "series": [{"series": "A molecule breaks one of a surface atom's bonds (the etchant: H₂O; the surface: Si(100)-(2×1), with one H on each dimer atom; the site: 1; the bond: to *Si (a back bond); the atom's end groups: (OH); the atom's bonds to the solid: 3)", "what_changes": "the proton's relay", "here": "H₂O"}, {"series": "A molecule breaks one of a surface atom's bonds (the etchant: H₂O; the proton's relay: H₂O; the surface: Si(100)-(2×1), with one H on each dimer atom; the site: 1; the atom's end groups: (OH); the atom's bonds to the solid: 3; the kind of bond: one to the solid)", "what_changes": "the bond", "here": "to *Si (a back bond)"}, {"series": "A molecule breaks one of a surface atom's bonds (the etchant: H₂O; the proton's relay: H₂O; the surface: Si(100)-(2×1), with one H on each dimer atom; the site: 1; the bond: to *Si (a back bond); the atom's bonds to the solid: 3)", "what_changes": "the atom's end groups", "here": "(OH)"}, {"series": "A molecule breaks one of a surface atom's bonds (the etchant: H₂O; the proton's relay: H₂O; the atom's end groups: (OH); the atom's bonds to the solid: 3; the kind of bond: one to the solid)", "what_changes": "the surface and its site, and where an atom has unlike bonds the one that breaks", "here": "Si(100)-(2×1), with one H on each dimer atom; site 1; (*Si)₂(*SiH)Si(OH); bond to *Si (a back bond)"}, {"series": "A molecule breaks one of a surface atom's bonds (the etchant: H₂O; the proton's relay: H₂O; the surface: Si(100)-(2×1), with one H on each dimer atom; the site: 1; the atom's end groups at first: (OH); the kind of bond: one to the solid; the earlier steps' gas: H₂O)", "what_changes": "the number of earlier steps on that atom, and where an atom has unlike bonds the one that breaks", "here": "0, (*Si)₂(*SiH)Si(OH), bond to *Si (a back bond)"}], "method": {"slab": "The slab was cut from the bulk crystal, with 7 atomic layers and an H-capped back. The lowest 2 layers and their H are held. For this record DFT relaxed all but the 32 held atoms of the slab's 81 (Si₅₆H₂₄O), in a periodic cell of 10.87 by 10.87 Å at 90° (1.18 nm²) that is 27.5 Å high.", "dft": "Plane-wave PAW DFT, with a cutoff of 540 eV (around which the plane waves fade out), a 2×2 mesh of k-points shifted from Γ by 0.5 and 0.5 of a step, Gaussian smearing of 0.01 eV and a dipole correction. Each gas is one molecule in a box, at the same cutoff. Structures were converged on r²SCAN+rVV10's own forces, to 0.03 eV/Å unless a doubt says otherwise, by our optimiser, in which a learned potential only chooses the next point. Each energy is then a single point with a search for lower electronic states, magnetic ones included. The values in HSE06-D3(BJ), rev-vdW-DF2, RPBE and ωB97M-V are such single points on r²SCAN+rVV10's structures, and not those methods' own minima or saddles. RPBE has no dispersion term, so can put a state that dispersion binds, as it does a large adsorbed molecule, far too high.", "search": "Paths were searched with the potential PET-MAD (PET-MAD-S 1.6, learned from r²SCAN without spin), with D3(BJ) added. From 2 choices of reacting atoms it relaxed 174 poses with the bonds half made, tried to climb from 24 of them to saddles, and drove the bonds from 16 other starts, and found 22 paths, repeats included. 7 of the lowest paths were then tried in DFT. The record gives one that runs downhill from the gas if there is one, and otherwise the lowest, preferring those without side reactions. Each saddle has a negative curvature in DFT, and was followed down on both sides. A lower path, or another reaction altogether, may exist. Any barrier between the gas and the path's start wasn't searched for in DFT. Beside those counts, a second search from 37 new starts, with another learned potential, offered DFT two further paths. The path that is given came from it. The lowest product was also sought by a second search, from new starts. Adsorbed forms were then sought again, by 236 relaxations on PET-MAD, this time also keeping those in which a proton passes to a base. DFT relaxed none of the new forms.", "clusters": "A value “on a cluster” is the slab's in ωB97M-V, plus the named method's less ωB97M-V's on H20O3Si9, which is cut from each structure around the reacting atoms, with H on its 12 cut bonds. A gas is its own cluster. Those runs are the DFT code's, all-electron and scalar-relativistic, with the functionals in x2c-TZVPPall with added diffuse functions, and with no counterpoise correction. CCSD(T) is on restricted Hartree–Fock orbitals, with a frozen core and frozen natural orbitals, in x2c-TZVPPall, and MP2 adds the step to x2c-QZVPPall with diffuse functions, without extrapolating. Whatever the cluster leaves out, such as most of a molecule's binding by dispersion, stays the hybrid's. As a test of the cut, the change from r²SCAN+rVV10 to ωB97M-V in the barrier differs by 0.02 eV between cluster and slab, or 1% of that value. The lowest product has a cluster of its own, around its reacting atoms and any other changed bonds, which is cut from the surface before the step too. No test of that cut is given.", "zero_point_terms": "They are harmonic, from the vibrations of 17 atoms at and around the reacting bonds, with all the others held.", "warnings": "The optimiser's points go through the program's interface for dynamics, which can warn of a trajectory's energy whenever the search jumps to an unrelated structure. A real change of electronic state at a given structure shows against its single point, and is then listed as a doubt."}, "known_errors": ["Where 17 saddles from the same search were set against experiments, mostly for small molecules on silicon and metals, r²SCAN+rVV10's energy from the gas was off by 0.38 eV on average (70% of their mean size), and too low in 16. Against seven measured activation energies of eliminations from silanes, halodisilanes and germanes in the gas, r²SCAN+rVV10 with zero-point terms was off by 0.18 eV on average (8%), and missed our mark on the changes between like reactions (0.28 eV off, or about 100% of their mean size). On those molecules ωB97M-V (7%) and CCSD(T) (5%) met our marks. The highest step of one atom's removal didn't predict the measured activation energies of eight whole etches of Si and SiO₂, and missed our mark. Three of those, all by halogens or their atoms, had a stage for which no path to a stable product was found, and the other five were off by 0.8 eV on average (about 80%).", "In a random 44 steps with a whole barrier, a harder search from another seed moved that by a mean 0.04 eV (3%), and lowered no highest saddle by over 0.05 eV, but in two it found only a barrier 0.3 or 0.5 eV (5 or 48%) higher. Of eight with a partial or stray path, it lowered one by 1.05 eV (75% of those barriers' mean). Of 11 with no barrier, it gave a saddle in one. ", "Energies are electronic ones, extrapolated to no smearing, with no zero-point, thermal or entropy terms and no spin–orbit coupling. They hold for this slab and coverage, and the slab's size wasn't varied for this case.", "A lower adsorbed form may still lie nearby. "], "doubts": ["This is the flat monohydride, whereas a wafer that was last cleaned in HF is rougher and richer in H."], "reacting_bonds": {"mechanism_searched": "The reacting Si atom gains OH, and the Si atom from which it parts gains H. The proton goes by way of a second H₂O, which takes it and gives up one of its own.", "site_and_mechanism": "by a relay", "bonds_to_form": ["Si49–O82", "O85–H83", "Si48–H86"], "bonds_to_break": ["O82–H83", "O85–H86", "Si49–Si48"]}, "outcome": "One saddle was found on the path.", "values": [{"quantity": "barrier", "definition": "The energy of the saddle less that of the adsorbed complex. The path itself starts 0.35 eV above the latter, and no barrier between those two was calculated.", "eV": {"r²SCAN+rVV10": 1.66, "CCSD(T) on a cluster": 2.0, "HSE06-D3(BJ)": 1.76, "rev-vdW-DF2": 1.63, "RPBE": 1.87, "ωB97M-V": 1.89}, "agreement": "The slab's 4 methods with dispersion span 0.26 eV, or 16% of r²SCAN+rVV10's value.", "zero_point_term_to_add_eV": {"r²SCAN+rVV10": -0.11}}, {"quantity": "saddle's energy from the gas", "definition": "The energy of the saddle less that of the reactants apart. It's negative where the saddle lies below the gas's level.", "eV": {"r²SCAN+rVV10": 0.69, "CCSD(T) on a cluster": 1.1, "HSE06-D3(BJ)": 0.87, "rev-vdW-DF2": 0.76, "RPBE": 1.72, "ωB97M-V": 0.96}, "agreement": "The slab's 4 methods with dispersion agree on the sign, and span 0.27 eV, or 39% of r²SCAN+rVV10's value. RPBE, without dispersion, has the same sign as r²SCAN+rVV10.", "zero_point_term_to_add_eV": {"r²SCAN+rVV10": 0.06}}, {"quantity": "reverse barrier", "definition": "The energy of the saddle less that of the path's end.", "eV": {"r²SCAN+rVV10": 1.48, "CCSD(T) on a cluster": 1.82, "HSE06-D3(BJ)": 1.45, "rev-vdW-DF2": 1.4, "RPBE": 1.46, "ωB97M-V": 1.79}, "agreement": "The slab's 4 methods with dispersion span 0.39 eV, or 26% of r²SCAN+rVV10's value.", "zero_point_term_to_add_eV": {"r²SCAN+rVV10": -0.05}}, {"quantity": "adsorption energy", "definition": "The energy of the adsorbed complex less that of the reactants apart. It's negative where the gas binds, before it reacts. Only places near the reacting sites were searched.", "eV": {"r²SCAN+rVV10": -0.97, "CCSD(T) on a cluster": -0.9, "HSE06-D3(BJ)": -0.89, "rev-vdW-DF2": -0.87, "RPBE": -0.15, "ωB97M-V": -0.93}, "agreement": "The slab's 4 methods with dispersion agree on the sign, and span 0.10 eV, or 10% of r²SCAN+rVV10's value. RPBE, without dispersion, has the same sign as r²SCAN+rVV10.", "zero_point_term_to_add_eV": {"r²SCAN+rVV10": 0.17}}, {"quantity": "reaction energy", "definition": "The energy of the products apart less that of the reactants apart. It's negative where the step releases energy. The surface after was relaxed from this path's end, and may not be in its lowest form.", "eV": {"r²SCAN+rVV10": -0.38, "CCSD(T) on a cluster": -0.31, "HSE06-D3(BJ)": -0.2, "rev-vdW-DF2": -0.28, "RPBE": 0.2, "ωB97M-V": -0.41}, "agreement": "The slab's 4 methods with dispersion agree on the sign, and span 0.21 eV, or 55% of r²SCAN+rVV10's value. RPBE, without dispersion, has the opposite sign to r²SCAN+rVV10.", "zero_point_term_to_add_eV": {"r²SCAN+rVV10": 0.02}}, {"quantity": "reaction energy to the lowest product found", "definition": "The same equation's energy, to the lowest product of a separate search over sites and conformers, which a learned potential proposed and DFT relaxed. No path to that product was calculated. This case's series take this value. Its route or site: by a relay. In it Si48 is bonded to H86, Si36, Si33 and Si56; Si49 is bonded to O82, O80, Si52 and Si41; O82 is bonded to H84 and Si49; H86 is bonded to Si48.", "eV": {"r²SCAN+rVV10": -0.43, "CCSD(T) on a cluster": -0.37, "HSE06-D3(BJ)": -0.25, "rev-vdW-DF2": -0.33, "RPBE": 0.17, "ωB97M-V": -0.46}, "agreement": "The slab's 4 methods with dispersion agree on the sign, and span 0.21 eV, or 49% of r²SCAN+rVV10's value. RPBE, without dispersion, has the opposite sign to r²SCAN+rVV10."}, {"quantity": "reaction energy before anything leaves", "definition": "The energy of the path's end less that of the reactants apart.", "eV": {"r²SCAN+rVV10": -0.79, "CCSD(T) on a cluster": -0.72, "HSE06-D3(BJ)": -0.58, "rev-vdW-DF2": -0.64, "RPBE": 0.26, "ωB97M-V": -0.83}, "agreement": "The slab's 4 methods with dispersion agree on the sign, and span 0.25 eV, or 32% of r²SCAN+rVV10's value. RPBE, without dispersion, has the opposite sign to r²SCAN+rVV10.", "zero_point_term_to_add_eV": {"r²SCAN+rVV10": 0.11}}, {"quantity": "desorption energy of what leaves", "definition": "The energy of the products apart less that of the path's end. It includes the surface's relaxation afterwards, and no barrier to it was searched for.", "eV": {"r²SCAN+rVV10": 0.42, "CCSD(T) on a cluster": 0.41, "HSE06-D3(BJ)": 0.38, "rev-vdW-DF2": 0.36, "RPBE": -0.06, "ωB97M-V": 0.42}, "agreement": "The slab's 4 methods with dispersion agree on the sign, and span 0.06 eV, or 14% of r²SCAN+rVV10's value. RPBE, without dispersion, has the opposite sign to r²SCAN+rVV10.", "zero_point_term_to_add_eV": {"r²SCAN+rVV10": -0.1}}], "rate_constants": {"about": "log₁₀ of rates in s⁻¹ over one saddle at one site, by harmonic transition-state theory. Each takes its method's energies, and r²SCAN+rVV10's quantum vibrations of the atoms that the zero-point terms cover, with those under 50 cm⁻¹ raised to that. The spread is that of the methods with dispersion. It isn't the whole error, since tunnelling, other paths, anharmonic motion and the other atoms' entropy are left out. None is given where a barrier is too low for the theory, or from a molecule that the method binds by under 3kT. They haven't been checked against measurements, and aren't rates of growth or etching.", "tables": [{"of": "From the adsorbed complex over the saddle. The molecule can desorb instead, so this doesn't rank gases by how readily they react.", "rates": [{"celsius": 25, "log10_per_second": {"r²SCAN+rVV10": -14.9, "CCSD(T) on a cluster": -20.7, "HSE06-D3(BJ)": -16.7, "rev-vdW-DF2": -14.5, "RPBE": null, "ωB97M-V": -18.7}, "spread_in_decades": 6.2}, {"celsius": 250, "log10_per_second": {"r²SCAN+rVV10": -4.0, "CCSD(T) on a cluster": -7.4, "HSE06-D3(BJ)": -5.1, "rev-vdW-DF2": -3.8, "RPBE": null, "ωB97M-V": -6.2}, "spread_in_decades": 3.6}, {"celsius": 600, "log10_per_second": {"r²SCAN+rVV10": 1.7, "CCSD(T) on a cluster": -0.3, "HSE06-D3(BJ)": 1.1, "rev-vdW-DF2": 1.8, "RPBE": null, "ωB97M-V": 0.4}, "spread_in_decades": 2.1}]}, {"of": "Backwards from the path's end over the saddle. The molecule can desorb instead, so this doesn't rank gases by how readily they react.", "rates": [{"celsius": 25, "log10_per_second": {"r²SCAN+rVV10": -12.1, "CCSD(T) on a cluster": -17.8, "HSE06-D3(BJ)": -11.5, "rev-vdW-DF2": -10.6, "RPBE": null, "ωB97M-V": -17.3}, "spread_in_decades": 7.2}, {"celsius": 250, "log10_per_second": {"r²SCAN+rVV10": -1.8, "CCSD(T) on a cluster": -5.1, "HSE06-D3(BJ)": -1.5, "rev-vdW-DF2": -1.0, "RPBE": null, "ωB97M-V": -4.8}, "spread_in_decades": 4.1}, {"celsius": 600, "log10_per_second": {"r²SCAN+rVV10": 3.6, "CCSD(T) on a cluster": 1.6, "HSE06-D3(BJ)": 3.8, "rev-vdW-DF2": 4.1, "RPBE": null, "ωB97M-V": 1.8}, "spread_in_decades": 2.5}]}]}, "notes": ["HSE06-D3(BJ)'s values are less sure, since the program warned of the saddle (dispersion reference change)."], "states": {"about": "All of these are r²SCAN+rVV10's, unless a key names another method. An atom's number is its place in the cell, and a bonded neighbour is any atom within about 1.3 times the sum of the covalent radii, which at a saddle can be a mere contact. Energies count from the surface before the step, with any arriving gas far away. An imaginary wavenumber is from DFT's curvature along a direction that the optimiser's model gave, so its size is a lower limit. Stiff vibrations are the harmonic ones above 1300 cm⁻¹, of the atoms around the reacting bonds alone. Bader's charges are left out where their basins were doubtful, and on a slab with covalent bonds between like atoms, where their signs can mislead. Löwdin's are on another scale, and are too positive by the electrons that their orbitals miss, as their mean shows. A slab's gap and edges are those of the whole thin slab at its k-points, surface states and underside included, so they aren't the material's own. Those points omit Γ, so they can overstate even the slab's gap, and serve only to compare states. Where a molecule has no bound empty level, its LUMO is a state of its box. The dipole is the whole cell's, and is positive where its positive end is on top.", "in_order": [{"state": "the surface before the step", "is": "a minimum", "lengths_Å": {"Si49–Si48": 2.36}, "stiff_vibrations_per_cm": [2141, 2146, 3843], "bonded_neighbours_Å": {"Si48": "Si36 2.35, Si56 2.36, Si49 2.36, Si33 2.38", "Si49": "O80 1.66, Si41 2.35, Si48 2.36, Si52 2.42"}, "loewdin_charges_e": {"Si48": -0.03, "Si49": 0.63, "mean of all atoms": 0.04}, "gap_eV": {"r²SCAN+rVV10": 1.65, "HSE06-D3(BJ)": 2.09}, "band_edges_from_the_vacuum_eV": {"r²SCAN+rVV10": {"highest_filled": -5.12, "lowest_empty": -3.47}, "HSE06-D3(BJ)": {"highest_filled": -5.38, "lowest_empty": -3.29}}, "dipole_e_Å": 0.11}, {"state": "the first arriving gas", "is": "a molecule of H₂O", "lengths_Å": {"O82–H83": 0.96}, "stiff_vibrations_per_cm": [1642, 3811, 3913], "bonded_neighbours_Å": {"O82": "H83 0.96, H84 0.96", "H83": "O82 0.96"}, "loewdin_charges_e": {"O82": -0.73, "H83": 0.43, "mean of all atoms": 0.04}, "homo_lumo_gap_eV": {"r²SCAN+rVV10": 7.22, "HSE06-D3(BJ)": 7.97}}, {"state": "the second arriving gas", "is": "a molecule of H₂O", "lengths_Å": {"O85–H86": 0.96}, "stiff_vibrations_per_cm": [1642, 3811, 3913], "bonded_neighbours_Å": {"O85": "H86 0.96, H87 0.96", "H86": "O85 0.96"}, "loewdin_charges_e": {"O85": -0.73, "H86": 0.43, "mean of all atoms": 0.04}, "homo_lumo_gap_eV": {"r²SCAN+rVV10": 7.22, "HSE06-D3(BJ)": 7.97}}, {"state": "the adsorbed complex", "is": "a minimum off the path, the lowest that was found with the gas whole, which may lie at another site", "energy_eV": -0.97, "lengths_Å": {"O85–H83": 4.14, "O82–H83": 0.96, "O85–H86": 0.97, "O85–H81": 1.71, "H84–O80": 1.86}, "bonded_neighbours_Å": {"O80": "H81 0.98, Si49 1.66", "H81": "O80 0.98", "O82": "H83 0.96, H84 0.97", "H83": "O82 0.96", "H84": "O82 0.97", "O85": "H87 0.96, H86 0.97", "H86": "O85 0.97"}, "loewdin_charges_e": {"O80": -0.74, "H81": 0.4, "O82": -0.73, "H83": 0.42, "H84": 0.4, "O85": -0.68, "H86": 0.41, "mean of all atoms": 0.04}, "gap_eV": {"r²SCAN+rVV10": 1.65, "HSE06-D3(BJ)": 2.08}, "dipole_e_Å": 0.06}, {"state": "the path's start", "is": "a minimum", "energy_eV": -0.62, "lengths_Å": {"Si49–O82": 2.67, "O85–H83": 1.72, "Si48–H86": 3.4, "O82–H83": 0.99, "O85–H86": 0.97, "Si49–Si48": 2.37}}, {"state": "the saddle", "is": "a saddle", "energy_eV": 0.69, "lengths_Å": {"Si49–O82": 1.71, "O85–H83": 1.03, "Si48–H86": 1.87, "O82–H83": 1.45, "O85–H86": 1.16, "Si49–Si48": 3.41}, "angles_deg": {"H83–O82–Si49": 126, "Si48–Si49–O82": 78, "O82–H83–O85": 156, "H86–O85–H83": 92, "O85–H86–Si48": 161, "Si49–Si48–H86": 65}, "imaginary_wavenumber_per_cm": 602, "stiff_vibrations_per_cm": [1522, 1570, 2133, 2139, 2596, 3488, 3766, 3781], "bonded_neighbours_Å": {"Si48": "H86 1.87, Si36 2.35, Si56 2.36, Si33 2.36", "Si49": "O80 1.68, O82 1.71, Si52 2.37, Si41 2.43", "O82": "H84 0.97, Si49 1.71", "H83": "O85 1.03", "O85": "H87 0.98, H83 1.03, H86 1.16", "H86": "O85 1.16, Si48 1.87"}, "loewdin_charges_e": {"Si48": -0.26, "Si49": 1.01, "O82": -0.72, "H83": 0.41, "O85": -0.54, "H86": 0.26, "mean of all atoms": 0.04}, "gap_eV": {"r²SCAN+rVV10": 1.38, "HSE06-D3(BJ)": 1.79}, "dipole_e_Å": 0.37}, {"state": "the path's end", "is": "a minimum", "energy_eV": -0.79, "lengths_Å": {"Si49–O82": 1.67, "O85–H83": 0.97, "Si48–H86": 1.49, "O82–H83": 1.8, "O85–H86": 3.07, "Si49–Si48": 3.61}, "stiff_vibrations_per_cm": [1660, 2139, 2158, 2192, 3572, 3793, 3798, 3816], "bonded_neighbours_Å": {"Si48": "H86 1.49, Si36 2.33, Si33 2.34, Si56 2.35", "Si49": "O80 1.66, O82 1.67, Si52 2.39, Si41 2.44", "O82": "H84 0.96, Si49 1.67", "H83": "O85 0.97", "O85": "H87 0.96, H83 0.97", "H86": "Si48 1.49"}, "loewdin_charges_e": {"Si48": 0.17, "Si49": 1.08, "O82": -0.74, "H83": 0.4, "O85": -0.73, "H86": -0.09, "mean of all atoms": 0.04}, "gap_eV": {"r²SCAN+rVV10": 1.75, "HSE06-D3(BJ)": 2.19}, "dipole_e_Å": 0.15}, {"state": "the surface after the step", "is": "a minimum", "lengths_Å": {"Si49–O82": 1.65, "Si48–H86": 1.49, "Si49–Si48": 3.58}, "stiff_vibrations_per_cm": [2137, 2168, 2174, 3814, 3818], "bonded_neighbours_Å": {"Si48": "H86 1.49, Si36 2.33, Si33 2.34, Si56 2.35", "Si49": "O82 1.65, O80 1.66, Si52 2.40, Si41 2.44", "O82": "H84 0.96, Si49 1.65", "H86": "Si48 1.49"}, "loewdin_charges_e": {"Si48": 0.16, "Si49": 1.1, "O82": -0.76, "H86": -0.09, "mean of all atoms": 0.04}, "gap_eV": {"r²SCAN+rVV10": 1.75, "HSE06-D3(BJ)": 2.19}, "band_edges_from_the_vacuum_eV": {"r²SCAN+rVV10": {"highest_filled": -5.13, "lowest_empty": -3.38}, "HSE06-D3(BJ)": {"highest_filled": -5.4, "lowest_empty": -3.21}}, "dipole_e_Å": 0.11}, {"state": "the leaving gas", "is": "a molecule of H₂O", "lengths_Å": {"O85–H83": 0.96}, "stiff_vibrations_per_cm": [1642, 3811, 3913], "bonded_neighbours_Å": {"H83": "O85 0.96", "O85": "H83 0.96, H87 0.96"}, "loewdin_charges_e": {"H83": 0.43, "O85": -0.73, "mean of all atoms": 0.04}, "homo_lumo_gap_eV": {"r²SCAN+rVV10": 7.22, "HSE06-D3(BJ)": 7.97}}]}, "structures": {"about": "Positions in Å of the reacting groups and the atoms that hold them, with the vacuum along +z. The minima and saddles are r²SCAN+rVV10's. The slab is periodic in its plane, so two bonded atoms may be printed a cell apart.", "the path's start": "Si33 0.01 5.44 12.51; Si36 2.72 2.72 12.24; Si41 4.15 6.69 13.74; Si48 1.46 4.01 13.76; Si49 3.27 4.89 15.00; Si52 4.97 3.18 14.89; Si56 0.52 2.19 14.92; O80 3.07 5.07 16.66; O82 1.59 6.89 15.56; H83 0.95 6.34 16.08; H84 2.17 7.24 16.25; O85 -0.15 5.33 16.94; H86 0.10 4.40 16.85; H87 -1.08 5.37 16.70", "the saddle": "Si33 -0.01 5.37 12.42; Si36 2.73 2.80 12.29; Si41 4.18 6.67 13.91; Si48 1.45 4.10 13.77; Si49 4.09 5.03 15.71; Si52 5.15 3.03 15.00; Si56 0.50 2.25 14.88; O80 5.16 5.51 16.91; O82 2.81 4.98 16.84; H83 1.48 5.51 16.65; H84 3.21 5.05 17.72; O85 0.60 5.70 16.15; H86 1.03 5.28 15.16; H87 0.43 6.66 16.07", "the path's end": "Si33 -0.06 5.44 12.41; Si36 2.73 2.73 12.22; Si41 4.20 6.70 13.90; Si48 1.32 3.97 13.61; Si49 4.02 5.10 15.73; Si52 5.11 3.09 15.01; Si56 0.51 2.22 14.95; O80 4.99 5.57 16.99; O82 2.60 5.00 16.60; H83 0.83 5.23 16.34; H84 2.80 5.06 17.54; O85 -0.13 5.35 16.22; H86 2.25 4.89 14.32; H87 -0.29 6.25 16.53"}, "run_times": ["relaxations with the learned potential PET-MAD and D3(BJ) (81 atoms): 64 s on 8 vCPUs (AMD EPYC).", "r²SCAN+rVV10 relaxation, with the learned potential PET-MAD choosing the steps, 15 runs (81 to 87 atoms): 33 to 206 s each on 16 vCPUs (AMD EPYC, AMD EPYC 9755, Intel Xeon, Intel Xeon 6975P-C).", "r²SCAN+rVV10 single point, with a search for lower electronic states, 18 runs (81 to 87 atoms): 48 to 180 s each on 16 vCPUs (AMD EPYC, Intel Xeon).", "search for the step's paths with the learned potential PET-MAD and D3(BJ) (87 atoms): 3,192 s on 16 vCPUs (AMD EPYC).", "starts for a second search with the learned potential PET-MAD and D3(BJ) (87 atoms): 179 s on 8 vCPUs (Intel Xeon).", "searches for saddles and their ends with a learned potential, and not DFT (87 atoms): 103 s on one shared H100.", "single points on a second search's paths with the learned potential PET-MAD and D3(BJ) (87 atoms): 94 s on 4 vCPUs (AMD EPYC).", "r²SCAN+rVV10 relaxation of a molecule in the DFT code, with the learned potential PET-MAD choosing the steps, 2 runs (3 atoms): 9 to 14 s each on 8 vCPUs (AMD EPYC).", "r²SCAN+rVV10 single point of a molecule in the DFT code, with a search for lower electronic states, 2 runs (3 atoms): 13 to 29 s each on 8 vCPUs (AMD EPYC, Intel Xeon).", "r²SCAN+rVV10 search for saddles and their ends in the DFT code, with the learned potential PET-MAD choosing the steps (87 atoms): 2,406 s on 16 vCPUs (AMD EPYC 9755).", "search for the lowest product with the learned potential PET-MAD and D3(BJ), 2 runs (84 to 87 atoms): 207 to 455 s each on 16 vCPUs (AMD EPYC).", "first guesses at the step's saddles with the learned potential PET-MAD and D3(BJ) (84 atoms): 265 s on 16 vCPUs (AMD EPYC).", "relaxations with a learned potential, and not DFT (84 atoms): 46 s on one shared H100.", "checks of the proposed structures with the learned potential PET-MAD and D3(BJ) (84 atoms): 14 s on 8 vCPUs (AMD EPYC).", "rev-vdW-DF2 single point, with a search for lower electronic states, 2 runs (81 to 84 atoms): 84 to 87 s each on 16 vCPUs (Intel Xeon).", "RPBE single point, with a search for lower electronic states, 2 runs (81 to 84 atoms): 42 to 52 s each on 16 vCPUs (Intel Xeon).", "HSE06-D3(BJ) single point, with a search for lower electronic states, 2 runs (81 to 84 atoms): 276 to 308 s each on 16 vCPUs (AMD EPYC, Intel Xeon).", "ωB97M-V single point, with a search for lower electronic states, 2 runs (81 to 84 atoms): 866 to 2,771 s each on 16 vCPUs (AMD EPYC 9R45, Intel Xeon).", "rev-vdW-DF2 single point of a molecule in the DFT code, with a search for lower electronic states, 2 runs (3 atoms): 9 to 11 s each on 8 vCPUs (AMD EPYC, Intel Xeon).", "RPBE single point of a molecule in the DFT code, with a search for lower electronic states, 2 runs (3 atoms): 5 to 6 s each on 8 vCPUs (AMD EPYC).", "HSE06-D3(BJ) single point of a molecule in the DFT code, with a search for lower electronic states, 2 runs (3 atoms): 9 to 11 s each on 8 vCPUs (AMD EPYC).", "ωB97M-V single point of a molecule in the DFT code, with a search for lower electronic states, 2 runs (3 atoms): 30 to 81 s each on 8 vCPUs (AMD EPYC, Intel Xeon).", "rev-vdW-DF2 single points on 4 structures in the DFT code, with a search for lower electronic states (87 atoms): 247 s on 16 vCPUs (Intel Xeon).", "RPBE single points on 4 structures in the DFT code, with a search for lower electronic states (87 atoms): 178 s on 16 vCPUs (Intel Xeon).", "HSE06-D3(BJ) single points on 4 structures in the DFT code, with a search for lower electronic states (87 atoms): 2,242 s on 16 vCPUs (Intel Xeon).", "ωB97M-V single points on 4 structures in the DFT code, with a search for lower electronic states (87 atoms): 12,600 s on 16 vCPUs (Intel Xeon).", "r²SCAN+rVV10 force constants by finite differences in the DFT code, 5 runs (81 to 87 atoms): 892 to 1,435 s each on 16 vCPUs (Intel Xeon).", "r²SCAN+rVV10 force constants by finite differences in the DFT code, 2 runs (3 atoms): 28 to 32 s each on 8 vCPUs (AMD EPYC).", "search for adsorbed complexes with the learned potential PET-MAD and D3(BJ), 2 runs (87 atoms): 1,153 to 1,195 s each on 16 vCPUs (AMD EPYC).", "single points of a molecule or a capped cluster in HSE06-D3(BJ), ωB97M-V, r²SCAN+rVV10, in a triple-zeta basis, in the DFT code, 8 runs (3 to 32 atoms): 2 to 100 s each on 8 vCPUs (AMD EPYC, Intel Xeon).", "CCSD(T) of a molecule or a capped cluster in a triple-zeta basis, with MP2 in a quadruple-zeta one, in the DFT code, 6 runs (26 to 32 atoms): 253 to 892 s each on 32 vCPUs (AMD EPYC, Intel Xeon).", "CCSD(T) of a molecule or a capped cluster in a triple-zeta basis, with MP2 in a quadruple-zeta one, in the DFT code, 2 runs (3 atoms): 3 to 8 s each on 8 vCPUs (AMD EPYC, Intel Xeon)."]}